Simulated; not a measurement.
{"step": "CH2C(CH2)CO* → CH2CCH2* + CO*", "face": "Ru(0001)", "about": "Part of a network of reactions for the thermal atomic layer deposition of Ru on itself. The slab was cut from the crystal at rev-vdW-DF2's lattice (a = 2.711, c = 4.276 Å), and is 6.4 Å thick, with its lowest 50% of atoms held. In rev-vdW-DF2's tests of this slab with Cl, CO and an adatom, a finer k-mesh than the energies' moved an energy of adsorption by up to 0.01 eV (0.5%), a wider cell (where the site was the same) by 0.01 eV (0.6%), and more held layers by 0.07 eV (3.3%), where the percentages are of those energies' mean size.", "method": "Plane-wave PAW DFT in our DFT code. rev-vdW-DF2 made the structures and vibrations, from starts that learned potentials proposed, and r²SCAN+rVV10, optB88-vdW and RPBE are single points on those structures. optB88-vdW is close kin to rev-vdW-DF2, so their agreement shows little, and RPBE has no dispersion, so it binds large fragments too weakly. A star marks what is adsorbed. Each fragment is alone in its cell on a clean face, where a film that grows is crowded and rough. Energies are electronic, with no zero-point energy unless they say so. The slab is Ru64, with its lowest 32 atoms held, in a cell of 1.02 nm² by 22.5 Å, with a dipole correction. Its k-mesh is 2×2 shifted for structures and 3×3 shifted for energies, which are extrapolated from a Gaussian smearing of 0.2 eV. Each energy had a search for lower electronic states. rev-vdW-DF2's also tested for a magnet, and the other methods have spin only where it found one. Wavenumbers are with the slab held still, so by the reduced mass the stretch of a bond to one of its atoms is too low, by up to about half where that atom is much the lighter. Reactants and products are each at their lowest found, and apart, from runs that aren't among those timed here. Atoms count as bonded within 1.22 times the sum of their covalent radii plus 0.1 Å, and hollows of different stacking aren't told apart.", "search": "The learned potential PET-MAD began 18 scans and 40 guesses with the bonds half made, and refined the lowest, which it also tried at 24 other places. Another learned potential climbed from 32 copies of the lowest tops. DFT tried 3 of the lowest paths, and a lower one may exist. Moves between sites and conformers are taken to be faster than the step. One calculator jumped between all these structures, which is the likely cause of any warning on its trajectory's energy.", "known_errors": ["Against 15 barriers of small molecules on Ru, Rh, Ir and NiAl, derived from measurements (three are those of functionals that match molecular beams, one of them RPBE), the mean absolute error was 0.41 eV (46% of the mean size) in rev-vdW-DF2, 0.50 (55%) in r²SCAN+rVV10, 0.35 (39%) in optB88-vdW and 0.16 (18%) in RPBE. On average rev-vdW-DF2 put the 7 from the gas 0.56 eV (77%) too low, the 5 splittings on the surface 0.29 eV (31%) too low and the 3 recombinations 0.28 eV (22%) too high. In rev-vdW-DF2, 29 differences between them of over 0.2 eV (0.87 on average) were 58% off, and 86% had the right sign. So rev-vdW-DF2 missed our pass mark (0.2 eV and 25%, with differences under 50% off and 85% right in sign). RPBE met it. Trends between faces are barely tested. No measured case had a halogen, a precursor or a large ligand, or was on Mo or a silicide.", "A random 162 steps were searched again on PET-MAD alone, about three times as hard and from another seed. In rev-vdW-DF2 its top was over 0.1 eV lower (about 14% of a typical barrier) in 24, and that much higher in 11. Only 10 of the lower ones were converged saddles that lead to the products, and those were at most 0.5 eV lower.", "As a test of the program alone, VASP made r²SCAN+rVV10 single points on the same structures for 1099 steps of smaller fragments without spin. Its barriers differed from our DFT code's by a mean 0.004 eV (0.6% of their mean size), and by at most 0.03."], "outcome": "The top is a saddle that was converged on DFT's forces, with a negative curvature along its mode. DFT relaxations from its two sides gave the structures before and after it. Those could stop at 0.05 eV/Å, so either may be a shelf and no true minimum.", "top_above_the_reactants_eV": {"rev-vdW-DF2": 0.43, "r²SCAN+rVV10": 0.48, "optB88-vdW": 0.41, "RPBE": 0.2, "range": "0.28 eV, 74% of their mean size (0.07 eV without RPBE)"}, "reaction_energy_eV": {"rev-vdW-DF2": -0.49, "r²SCAN+rVV10": -0.52, "optB88-vdW": -0.51, "RPBE": -0.76, "range": "0.27 eV, 47% of their mean size (0.03 eV without RPBE)", "signs": "agree"}, "rates": {"about": "By transition-state theory, at kT/h over the highest in free energy of the top and the two sides, with no tunnelling, diffusion or count of equivalent paths. Where two fragments meet, a constant is per site, and is to be multiplied by both coverages. The adsorbate's atoms vibrate harmonically on a rigid slab, with imaginary modes and those under 50 cm⁻¹ raised to that, which understates the entropy of what is loosely bound.", "°C": [200, 300, 400], "forward": {"rev-vdW-DF2_zero_point_change_to_the_top_eV": -0.06, "rev-vdW-DF2_prefactor_over_the_top_at_300_°C_per_s": "3.4e+13", "log10_rate_constant_per_s": {"rev-vdW-DF2": [9.6, 10.3, 10.9], "r²SCAN+rVV10": [9.0, 9.8, 10.4], "optB88-vdW": [9.8, 10.5, 11.0], "RPBE": [12.0, 12.4, 12.6], "range": [3.0, 2.6, 2.2], "range_without_RPBE": [0.8, 0.7, 0.6]}}, "backward": {"rev-vdW-DF2_zero_point_change_to_the_top_eV": 0.03, "rev-vdW-DF2_prefactor_over_the_top_at_300_°C_per_s": "1.3e+12", "log10_rate_constant_per_s": {"rev-vdW-DF2": [2.0, 3.8, 5.0], "r²SCAN+rVV10": [1.1, 3.0, 4.4], "optB88-vdW": [2.0, 3.8, 5.0], "RPBE": [1.6, 3.4, 4.7], "range": [0.9, 0.8, 0.6], "range_without_RPBE": [0.9, 0.8, 0.6]}}}, "in_rev-vdW-DF2": {"apart": {"CH2C(CH2)CO*": "C to 1 Ru (×3); C to 3 Ru; O to 1 Ru", "CH2CCH2*": "C to 1 Ru (×2); C to 2 Ru", "CO*": "C to 1 Ru"}, "along_the_path": {"before": {"eV_against_the_top_on_the_structures_mesh": -0.12, "parting_C4–C8_Å": 1.51, "bonded": "C to 1 Ru (×3)"}, "top": {"eV_against_the_top_on_the_structures_mesh": 0.0, "parting_C4–C8_Å": 1.71, "bonded": "C to 1 Ru (×3); C to 3 Ru"}, "after": {"eV_against_the_top_on_the_structures_mesh": -0.94, "parting_C4–C8_Å": 2.87, "bonded": "C to 1 Ru (×2); C to 3 Ru (×2)"}}, "at_the_top": {"bonds_to_the_slab_Å": {"C1–Ru(s)": [2.15], "C4–Ru(s)": [2.28, 2.5, 2.5], "C5–Ru(s)": [2.15], "C8–Ru(s)": [1.91]}, "own_bonds_Å": {"C1–H2": 1.1, "C1–H3": 1.1, "C1–C4": 1.45, "C4–C5": 1.45, "C5–H6": 1.1, "C5–H7": 1.1, "C4–C8": 1.71, "C8–O9": 1.19}, "bader_charge_e": -0.53, "bader_charges_e": {"C1": -0.14, "H2": 0.04, "H3": 0.04, "C4": -0.18, "C5": -0.14, "H6": 0.04, "H7": 0.04, "C8": 0.84, "O9": -1.08}, "work_function_eV": {"clean": 5.3, "with_it": 5.13}, "d_band_centre_of_the_bonded_atoms_when_clean_eV": -1.46, "largest_move_of_a_slab_atom_Å": 0.19, "wavenumbers_cm-1": "310i 64 91 129 255 256 366 406 418 476 478 582 633 662 873 900 935 959 1103 1265 1398 1404 1784 2971 2973 3044 3044", "structure_Å": "C1 0.00 0.00 2.16; H2 0.83 -0.45 2.72; H3 -0.98 -0.37 2.49; C4 0.10 1.42 1.91; C5 1.28 2.21 2.16; H6 1.11 3.24 2.49; H7 2.09 1.71 2.72; C8 -1.37 2.27 2.07; O9 -1.82 2.53 3.14; Ru(s) 0.21 -0.23 0.03; Ru(s) 1.59 2.15 0.03; Ru(s) -1.19 2.17 0.18"}}, "run_times": ["a search for a fragment's poses with the learned potential PET-MAD (73 atoms): 179 s on 16 vCPUs (AMD EPYC).", "a search for a step's saddles with the learned potential PET-MAD (73 atoms): 597 s on 16 vCPUs (AMD EPYC).", "rev-vdW-DF2 search for a saddle and its ends in our DFT code, with the learned potential PET-MAD choosing the steps, 2 runs (73 atoms): 391 to 459 s each on 16 vCPUs (AMD EPYC).", "rev-vdW-DF2 relaxation of a slab in our DFT code (64 atoms): 29 s on 16 vCPUs (AMD EPYC).", "rev-vdW-DF2 single point on a slab in our DFT code, with a search for lower electronic states, 3 runs (64 to 73 atoms): 16 to 310 s each on 16 vCPUs (AMD EPYC).", "r²SCAN+rVV10 single point on a slab in our DFT code, with a search for lower electronic states, 2 runs (64 to 73 atoms): 123 to 130 s each on 16 vCPUs (AMD EPYC).", "optB88-vdW single point on a slab in our DFT code, with a search for lower electronic states, 2 runs (64 to 73 atoms): 32 to 40 s each on 16 vCPUs (AMD EPYC).", "RPBE single point on a slab in our DFT code, with a search for lower electronic states, 2 runs (64 to 73 atoms): 24 to 44 s each on 16 vCPUs (AMD EPYC).", "searches for saddles and their ends with a learned potential, and not DFT (73 atoms): 15 s on one shared H100.", "rev-vdW-DF2 force constants of an adsorbate by finite differences in our DFT code, 2 runs (73 atoms): 310 to 356 s each on 16 vCPUs (AMD EPYC)."]}